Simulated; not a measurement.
{"formula": "LaY2Au3", "space_group": "P4/mmm", "property": "orbital make-up of the electronic states", "method": {"name": "r²SCAN, with Löwdin's projections of the states", "program": "our DFT code", "known_error": "In our tests on 61 crystals, our DFT code and VASP agreed within 0.05 eV on a centre and 1 point on a share nine times in ten, but another choice of orbitals often changes a share by 10 to 60% of itself, and typically moves a centre by 0.1 eV, or by 0.3 for an early metal's d and 0.7 for a metal's p."}, "notes": ["Our DFT code projects the states on free atoms' orbitals, made orthogonal by Löwdin's method, and our own script averages over energy, so counts and shares are approximate.", "A shell's centre is the mean energy of the middle 80% of its filled states, over all its element's atoms, and its marks are the means around their 10% and 90% points. Its count includes its share of the bonds, so a formally empty shell has one too.", "Energies are from the Fermi level, and states are counted down to −12 eV, or −17 for La 5d and Y 4d. A shell may have gaps between its marks, so its centre is a mean and needn't be a level. Weight in a distant band can pull a mark far out, and the centre too.", "Densities of states are of both spins, and are converged to about 5%, except beside narrow peaks and in dips. Those at the Fermi level are averaged over about 0.1 eV, so beside a steep edge they take in its tail.", "The rest of the states lies in shells that aren't named, such as most elements' outer s, or in no orbital, as between the atoms. Most metals' empty p shells aren't projected on, so their neighbours' counts and shares take in part of that weight.", "The d shells of La and Y are wide enough to take in part of the neighbours' states, so their weight in the filled states and at the Fermi level can be too high.", "The f shell of La is empty in the free atom, so its count is mixed in from other states, and its weight in the filled states and at the Fermi level depends much on the projection.", "These states are calculated without spin–orbit coupling, which would split Au 5d."], "values": {"filled_shells": {"La 5d": {"electrons_per_atom": 2.3, "centre_eV": -2.21, "lower_mark_eV": -5.5, "upper_mark_eV": -0.2}, "La 4f": {"electrons_per_atom": 0.2, "centre_eV": -1.91, "lower_mark_eV": -5.2, "upper_mark_eV": -0.1}, "Y 4d": {"electrons_per_atom": 2.1, "centre_eV": -2.68, "lower_mark_eV": -5.6, "upper_mark_eV": -0.3}, "Au 5d": {"electrons_per_atom": 9.6, "centre_eV": -4.99, "lower_mark_eV": -5.6, "upper_mark_eV": -4.1}}, "states_at_the_fermi_level_per_eV_per_atom": 0.64, "mean_states_per_eV_per_atom_in_ranges_from_the_fermi_level": {"−1.5 to 0 eV": 0.58, "−0.3 to 0 eV": 0.67, "0 to 0.3 eV": 0.73, "0 to 1.5 eV": 1.01}, "shares_at_the_fermi_level_percent": {"Y 4d": 34, "La 5d": 30, "Au 5d": 7, "La 4f": 3, "the rest": 25}, "states_at_the_fermi_level_per_eV_per_atom_of_its_element": {"La 5d": 1.17, "La 4f": 0.12, "Y 4d": 0.66, "Au 5d": 0.089}}, "structure": {"cell": {"a": 3.643, "c": 10.943}, "sites": [["La", "1a", 0, 0, 0], ["Y", "2g", 0, 0, 0.3393], ["Au", "1d", 0.5, 0.5, 0.5], ["Au", "2h", 0.5, 0.5, 0.1897]], "relaxed_in": "r²SCAN", "starting_structure": "a calculated one from the Alexandria database"}, "ground_state": {"method": "r²SCAN", "program": "our DFT code", "energy_above_hull_meV_per_atom": 52, "magnetic_order": "none"}, "notes_on_the_results": {"notes": ["Within 1.5 eV of the Fermi level the density of states, per eV and atom and averaged over about 0.1 eV, is highest (1.63) at the upper end of that range. Within 1.5 eV of the Fermi level it is lowest (0.31) at the lower end of that range."]}, "run_times": {"this_property": ["Our DFT code, r²SCAN single point with density of states (6 atoms, 400 k-points, 1,944-point k-mesh for the density of states): 36 s on 4 vCPUs (AMD EPYC)."]}}